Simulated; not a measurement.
{"formula": "Zr2AgGe2", "space_group": "P4/mbm", "property": "Bader charges", "method": {"name": "r²SCAN, with Bader's analysis of the density", "program": "our DFT code", "known_error": "In our tests on over 100 crystals, our DFT code's and VASP's mean charges of an element differed by 0.01 e in the median, and by about 0.3 e at most, in perchlorates, where our DFT code's match a calculation with all the electrons."}, "notes": ["A Bader charge is not an oxidation state: in a salt it's usually smaller, and in an alloy it also counts how the atoms share the space.", "Our own script averages the atoms' charges, and gives any maximum of the density on a bond between two like atoms of a non-metal or metalloid to those atoms.", "Electrons between the atoms, as in an electride, count as an atom's unless the density has a maximum there."], "values": {"mean_charges_e": {"Zr": 1.44, "Ag": -0.57, "Ge": -1.15}, "mean_basin_volumes_Å3": {"Zr": 15.5, "Ag": 20.8, "Ge": 20.5}}, "structure": {"cell": {"a": 6.903, "c": 3.894}, "sites": [["Zr", "4g", 0.178, 0.678, 0], ["Ag", "2b", 0, 0, 0.5], ["Ge", "4h", 0.3736, 0.8736, 0.5]], "relaxed_in": "r²SCAN", "starting_structure": "a calculated one from the Alexandria database"}, "ground_state": {"method": "r²SCAN", "program": "our DFT code", "energy_above_hull_meV_per_atom": 112, "magnetic_order": "none"}, "run_times": {"this_property": ["Our DFT code, r²SCAN single point with Bader charges (10 atoms, 450 k-points): 41 s on 4 vCPUs (Intel Xeon)."]}}